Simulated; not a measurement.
{"formula": "LiTaSiO5", "space_group": "C2/c", "property": "band gap", "method": {"name": "HSE06, without phonons or spin–orbit coupling, but for the values that name the coupling", "program": "dft"}, "notes": ["The change that spin–orbit coupling makes to the gap is from HSE06 made self-consistent with it.", "Coordinates of k are in the reciprocal axes of the conventional cell."], "structure": {"cell": {"a": 7.423, "b": 7.949, "c": 7.421, "beta": 119.16}, "sites": [["Li", "4e", 0, 0.3166, 0.25], ["Ta", "4a", 0, 0, 0], ["Si", "4e", 0, 0.6422, 0.25], ["O", "4e", 0, 0.0761, 0.25], ["O", "8f", 0.0137, 0.2391, 0.5786], ["O", "8f", 0.1933, 0.488, 0.8542]], "relaxed_in": "r²SCAN", "starting_structure": "a calculated one from the Materials Cloud three-dimensional crystals database, as copied in the data set Massive Atomic Diversity"}, "values": {"band_gap_eV": 5.45, "gap_type": "direct", "valence_top_at": "zone-boundary point k = (0.5, 0.5, 0)", "conduction_bottom_at": "zone-boundary point k = (0.5, 0.5, 0)", "least_direct_gap_eV": 5.45, "band_gap_with_spin_orbit_eV": 5.41, "least_direct_gap_with_spin_orbit_eV": 5.41}, "ground_state": {"method": "r²SCAN", "program": "dft", "energy_above_hull_meV_per_atom": 6, "band_gap_eV": 4.34, "band_gap_with_spin_orbit_eV": 4.29, "magnetic_order": "none"}, "notes_on_the_results": {"notes": ["The remaining notes are on the crystal's structure and ground state.", "The crystal lies 6 meV per atom above another structure of this formula, a measured one (COD 1534486) in space group P2_1/c."], "on_the_method": {"known_error": "In our tests on 35 oxides of early transition metals to which it gave over 4 eV, HSE06's gap was always wider than the measured one, mostly an edge of absorption, by 1.0 eV on average."}}, "run_times": {"this_property": ["HSE06 single point with band energies, 2 runs (16 atoms): 15 s (3×3×3 k-mesh, bands at 1 k-point) and 21 s (45 k-points, bands at 6 k-points) on 16 vCPUs (AMD EPYC).", "HSE06+SOC single point with band energies (16 atoms, 3×3×3 k-mesh, bands at 1 k-point): 79 s on 16 vCPUs (AMD EPYC).", "Together these used 31 vCPU-minutes."]}}